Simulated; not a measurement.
{"formula": "Sr(N3)2", "space_group": "Fddd", "property": "band gap", "method": {"name": "HSE06, without phonons or spin–orbit coupling, but for the values that name the coupling", "program": "dft"}, "notes": ["Coordinates of k are in the reciprocal axes of the conventional cell.", "The remaining notes are on the crystal's structure and ground state.", "r²SCAN makes azides too stable beside N₂. So an azide can seem stable though the real one would release energy by giving off N₂."], "values": {"band_gap_eV": 4.96, "gap_type": "indirect", "valence_top_at": "zone-boundary point k = (0.5, 0.5, 0.5)", "conduction_bottom_at": "Γ", "least_direct_gap_eV": 5.0, "least_direct_gap_at": "Γ", "band_gap_with_spin_orbit_eV": 4.96}, "structure": {"origin_choice": 2, "cell": {"a": 6.108, "b": 11.575, "c": 11.809}, "sites": [["Sr", "8a", 0.125, 0.125, 0.125], ["N", "16g", 0.125, 0.125, 0.5003], ["N", "32h", 0.0201, 0.3088, 0.9984]], "relaxed_in": "r²SCAN", "starting_structure": "a measured one from the Crystallography Open Database"}, "ground_state": {"method": "r²SCAN", "program": "dft", "energy_above_hull_meV_per_atom": 60, "band_gap_eV": 4.12, "magnetic_order": "none"}, "notes_on_the_results": {"notes": ["Spin–orbit coupling doesn't change the gap in r²SCAN on this structure, and so is taken not to change HSE06's."], "on_the_method": {"known_error": "In our tests on crystals other than halides to which it gave 4 to 6 eV, HSE06 missed 14 measured band gaps by 0.4 eV on average, nearly always too narrow, and 28 edges of absorption by as much, either way."}}, "run_times": {"this_property": ["HSE06 single point with band energies (14 atoms, 3×3×3 k-mesh, bands at 3 k-points): 32 s on 16 vCPUs (AMD EPYC).", "r²SCAN+SOC single point with band energies (14 atoms, 45 k-points, with a search for the band edges): 93 s on 16 vCPUs (AMD EPYC).", "Together these used 33 vCPU-minutes.", "Of these, the runs added for a study of the band edges with spin–orbit coupling used 25 vCPU-minutes."]}}